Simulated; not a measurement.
{"material": "amorphous Ta₀.₈Zr₀.₂O₂.₄ on Ga₂AsP", "family": "amorphous insulators on silicon, germanium and other cubic channels", "design": {"channel": "Ga2AsP", "host": "Ta", "guest": "Zr", "share": 0.2, "nitrogen": 0}, "what": "one periodic stack of amorphous Ta₀.₈Zr₀.₂O₂.₄ and Ga₂AsP(001), with two interfaces", "formula": "Ga48Ta28Zr7As20O96P20", "method": "A stack is periodic, with two abrupt interfaces on Ga₂AsP(001), and has no native oxide, interlayer, hydrogen or fixed charge. Both of the channel's faces end in Ga. The insulator has just enough extra anions to take the electrons of the faces' cut bonds. The channel is an unstrained, ordered cell of eight atoms, and not a random alloy. The insulator was melted and quenched between the faces by the learned potential PET-MAD, with every mass set to 25 u, under restraints that keep the channel whole, its back bonds free of anions, the anions apart and the film unpolarised. Then r²SCAN relaxed it for up to about eight steps at one k-point, with the channel's inner planes held, and lined up the two sides by the potentials at their atoms. The insulator's edges are medians over 6 cells of the glass alone, which PET-MAD quenched and r²SCAN relaxed. They are from PBE0 with 1/ε∞ of exact exchange, in one snapshot of PET-MAD's zero-point and 300 K vibrations. The channel's edges are HSE06's at r²SCAN's lattice, with the valence edge raised as spin–orbit coupling raises r²SCAN's. The code is our DFT code, but for the channel's lattice and spin–orbit shift and the glass's ε∞, which are VASP's.", "check_against_measurements": {"summary": "This method failed its check, against internal photoemission from one group on 12 channels and photoemission from seven groups on silicon. Between channels, a change in the insulator's conduction edge over the channel's valence edge was 0.68 eV off (root mean square), where 0.5 was allowed and predicting no change gives 0.70. A change of insulator was 0.69 eV off for electrons, against 0.64, and 0.87 for holes, against 0.92. Without silica, both were about twice as far off as predicting no change. Against internal photoemission, the conduction edges of insulators other than silica lay 0.5 eV too low on silicon, on average, and 0.5 eV too high on germanium. Barriers for holes were 0.7 eV too high on average, and Al₂O₃'s and HfO₂'s on silicon 0.9 to 2.3 eV too high. Nine of the alloy channels weren't compared, SiGe among them. The channel's gap, which the barrier for electrons subtracts, is unchecked, as are the density, the permittivity and the bonds.", "properties": {}}, "caveats": ["The potential feels no long-range field, and it sets where the ions near the interface end up, and so the interface's dipole. Melting eight pairs again in r²SCAN moved their mean barriers by up to 0.7 eV, and the standard errors leave that out.", "A stack has a gap if r²SCAN gives it over 0.3 eV at its one k-point. The others are averaged in, and the mean is unsound if they are the majority.", "By our own rule, a cell is partly crystallised if its cations' strongest Bragg peak is over half a perfect crystal's. Glassy ones have 0.15 to 0.4 of it, and some lie between.", "The hybrid's gaps of these glasses can miss those of real films by about 2 eV either way. Silica's is 9.9 eV against a measured 8.9 (Afanas'ev and Stesmans, 2000)."], "this_stack": {"electron_barrier_ev": 0.714, "hole_barrier_ev": 3.033, "r2scan_gap_at_one_k_point_ev": 1.887}, "mean_of_all_stacks": {"electron_barrier_ev": 0.809, "hole_barrier_ev": 2.939, "percent_with_a_gap": 100.0}, "partly_crystallised": false, "strongest_bragg_peak_of_the_cations": 0.204, "mean_atom_of_the_channel_faces": {"bonds_to_insulator_anions": 2.0, "bonds_to_insulator_cations": 0.0, "bonds_along_the_face": 0.0, "share_with_under_four_bonds": 0.062}, "largest_force_left_ev_angstrom": 0.731, "quench_ps": 13.8, "structure_from_learned_potential": {"lattice_angstrom": [[11.115, 0.0, 0.0], [0.0, 11.115, 0.0], [0.0, 0.0, 33.572]], "sites_fractional": [["Ga", 0.0238, 0.0284, 0.4183], ["Ga", 0.2312, 0.2369, 0.4118], ["Ga", 0.0398, 0.5, 0.4072], ["Ga", 0.2266, 0.7285, 0.4171], ["Ga", 0.5307, 0.9981, 0.4184], ["Ga", 0.7176, 0.2324, 0.4242], ["Ga", 0.5079, 0.5281, 0.4169], ["Ga", 0.7322, 0.7332, 0.3975], ["P", 0.1335, 0.3671, 0.3655], ["As", 0.3804, 0.1136, 0.3776], ["P", 0.1198, 0.8736, 0.3771], ["As", 0.3722, 0.6322, 0.3724], ["P", 0.6192, 0.3768, 0.3799], ["As", 0.8708, 0.1332, 0.3781], ["P", 0.6277, 0.8832, 0.3676], ["As", 0.8909, 0.6208, 0.3707], ["Ga", 0.9978, 0.2459, 0.3313], ["Ga", 0.2474, 0.9969, 0.3342], ["Ga", 0.0083, 0.7573, 0.3306], ["Ga", 0.2507, 0.5025, 0.3295], ["Ga", 0.501, 0.2487, 0.3349], ["Ga", 0.7559, 0.0103, 0.3312], ["Ga", 0.5028, 0.7511, 0.3297], ["Ga", 0.7431, 0.4937, 0.3333], ["P", 0.125, 0.125, 0.2897], ["As", 0.375, 0.375, 0.2897], ["P", 0.125, 0.625, 0.2897], ["As", 0.375, 0.875, 0.2897], ["P", 0.625, 0.125, 0.2897], ["As", 0.875, 0.375, 0.2897], ["P", 0.625, 0.625, 0.2897], ["As", 0.875, 0.875, 0.2897], ["Ga", 0.0044, 0.0, 0.2483], ["Ga", 0.2456, 0.25, 0.2483], ["Ga", 0.0044, 0.5, 0.2483], ["Ga", 0.2456, 0.75, 0.2483], ["Ga", 0.5044, 0.0, 0.2483], ["Ga", 0.7456, 0.25, 0.2483], ["Ga", 0.5044, 0.5, 0.2483], ["Ga", 0.7456, 0.75, 0.2483], ["P", 0.125, 0.375, 0.2069], ["As", 0.375, 0.125, 0.2069], ["P", 0.125, 0.875, 0.2069], ["As", 0.375, 0.625, 0.2069], ["P", 0.625, 0.375, 0.2069], ["As", 0.875, 0.125, 0.2069], ["P", 0.625, 0.875, 0.2069], ["As", 0.875, 0.625, 0.2069], ["Ga", 0.0044, 0.25, 0.1655], ["Ga", 0.2456, 0.0, 0.1655], ["Ga", 0.0044, 0.75, 0.1655], ["Ga", 0.2456, 0.5, 0.1655], ["Ga", 0.5044, 0.25, 0.1655], ["Ga", 0.7456, 0.0, 0.1655], ["Ga", 0.5044, 0.75, 0.1655], ["Ga", 0.7456, 0.5, 0.1655], ["P", 0.125, 0.125, 0.1242], ["As", 0.375, 0.375, 0.1242], ["P", 0.125, 0.625, 0.1242], ["As", 0.375, 0.875, 0.1242], ["P", 0.625, 0.125, 0.1242], ["As", 0.875, 0.375, 0.1242], ["P", 0.625, 0.625, 0.1242], ["As", 0.875, 0.875, 0.1242], ["Ga", 0.0007, 0.9992, 0.0807], ["Ga", 0.2415, 0.2553, 0.0851], ["Ga", 0.0012, 0.4999, 0.0811], ["Ga", 0.2475, 0.7502, 0.0825], ["Ga", 0.5068, 0.9974, 0.0839], ["Ga", 0.7461, 0.2524, 0.0807], ["Ga", 0.5047, 0.501, 0.0829], ["Ga", 0.7527, 0.7459, 0.082], ["P", 0.1262, 0.3737, 0.0409], ["As", 0.3731, 0.1308, 0.0479], ["P", 0.1245, 0.8656, 0.0399], ["As", 0.385, 0.6323, 0.0417], ["P", 0.6191, 0.3783, 0.039], ["As", 0.8816, 0.1345, 0.0386], ["P", 0.6233, 0.8665, 0.0444], ["As", 0.8858, 0.6272, 0.0358], ["Ga", 0.043, 0.2276, 0.9956], ["Ga", 0.2367, 0.0143, 0.0078], ["Ga", 0.0527, 0.7187, 0.9918], ["Ga", 0.26, 0.496, 0.0051], ["Ga", 0.4692, 0.2679, 0.0026], ["Ga", 0.7423, 0.9981, 0.0076], ["Ga", 0.5235, 0.7382, 0.9947], ["Ga", 0.724, 0.5243, 0.9998], ["O", 0.7764, 0.2402, 0.9008], ["O", 0.4211, 0.5012, 0.7168], ["O", 0.7873, 0.5908, 0.7055], ["O", 0.9227, 0.7702, 0.5247], ["O", 0.3616, 0.5474, 0.595], ["O", 0.1991, 0.4572, 0.6442], ["Ta", 0.5057, 0.4915, 0.8399], ["O", 0.3474, 0.4184, 0.5214], ["O", 0.3901, 0.8471, 0.6948], ["O", 0.0011, 0.766, 0.9432], ["Ta", 0.504, 0.072, 0.7703], ["O", 0.3661, 0.4176, 0.8224], ["O", 0.7401, 0.2652, 0.5912], ["O", 0.7688, 0.3031, 0.471], ["O", 0.1884, 0.5733, 0.8067], ["O", 0.1463, 0.1147, 0.9785], ["O", 0.5043, 0.8673, 0.4531], ["O", 0.4483, 0.1926, 0.9515], ["O", 0.4514, 0.0461, 0.7213], ["Ta", 0.777, 0.6688, 0.5332], ["O", 0.5893, 0.4536, 0.5788], ["O", 0.2309, 0.0056, 0.8537], ["O", 0.9128, 0.0262, 0.5581], ["O", 0.6338, 0.7996, 0.6554], ["Ta", 0.6313, 0.8499, 0.8159], ["O", 0.7804, 0.4345, 0.9584], ["O", 0.6208, 0.0773, 0.981], ["Ta", 0.8708, 0.3633, 0.9208], ["O", 0.7416, 0.9616, 0.8312], ["Ta", 0.8728, 0.4613, 0.7288], ["O", 0.0894, 0.3937, 0.498], ["Ta", 0.7438, 0.2988, 0.7857], ["O", 0.6163, 0.9273, 0.7623], ["O", 0.8382, 0.9042, 0.9762], ["Ta", 0.3735, 0.3254, 0.9187], ["O", 0.5689, 0.8077, 0.868], ["O", 0.1281, 0.7127, 0.6555], ["O", 0.9176, 0.2526, 0.5318], ["O", 0.5001, 0.5593, 0.7855], ["O", 0.8394, 0.2669, 0.7379], ["Ta", 0.6637, 0.3883, 0.626], ["O", 0.6772, 0.0387, 0.6903], ["O", 0.569, 0.1376, 0.8585], ["O", 0.7596, 0.6974, 0.586], ["O", 0.2601, 0.4508, 0.9103], ["O", 0.684, 0.4329, 0.7447], ["Zr", 0.4651, 0.5289, 0.5461], ["O", 0.4462, 0.5775, 0.4665], ["Ta", 0.868, 0.858, 0.9245], ["Ta", 0.2311, 0.4623, 0.4827], ["Ta", 0.799, 0.1462, 0.6882], ["O", 0.142, 0.9069, 0.5253], ["O", 0.1246, 0.824, 0.8058], ["Ta", 0.128, 0.8758, 0.8573], ["O", 0.6305, 0.6293, 0.9704], ["O", 0.8871, 0.7966, 0.6662], ["Zr", 0.7568, 0.6779, 0.6486], ["O", 0.7098, 0.7032, 0.8098], ["Ta", 0.5825, 0.6951, 0.9093], ["O", 0.8684, 0.1161, 0.6382], ["Ta", 0.9035, 0.3788, 0.4926], ["Ta", 0.5852, 0.5573, 0.7234], ["Ta", 0.207, 0.6352, 0.6122], ["Ta", 0.3876, 0.0815, 0.8524], ["O", 0.1822, 0.6138, 0.9717], ["O", 0.8554, 0.5204, 0.5199], ["O", 0.9148, 0.0323, 0.715], ["Ta", 0.4945, 0.0025, 0.9515], ["O", 0.2402, 0.3835, 0.7505], ["O", 0.7018, 0.7909, 0.4984], ["O", 0.1583, 0.581, 0.4374], ["Ta", 0.9757, 0.8795, 0.7048], ["Zr", 0.2829, 0.6262, 0.9169], ["Zr", 0.0157, 0.4366, 0.6313], ["O", 0.9698, 0.7874, 0.7495], ["Ta", 0.2597, 0.7704, 0.5193], ["O", 0.4997, 0.3849, 0.8911], ["O", 0.6165, 0.1986, 0.7681], ["O", 0.2402, 0.7646, 0.5784], ["O", 0.8973, 0.473, 0.8802], ["O", 0.0089, 0.282, 0.604], ["O", 0.2902, 0.3596, 0.4435], ["O", 0.6235, 0.1102, 0.4404], ["O", 0.8109, 0.1932, 0.8234], ["O", 0.0039, 0.5545, 0.746], ["O", 0.6581, 0.4075, 0.8242], ["O", 0.6222, 0.5989, 0.5191], ["Ta", 0.8857, 0.1857, 0.5832], ["O", 0.4718, 0.952, 0.8161], ["O", 0.201, 0.7562, 0.8863], ["O", 0.9377, 0.4282, 0.4407], ["O", 0.0022, 0.3036, 0.948], ["O", 0.3655, 0.9449, 0.9799], ["O", 0.6517, 0.5693, 0.8764], ["O", 0.9513, 0.652, 0.8244], ["O", 0.8101, 0.4917, 0.628], ["O", 0.143, 0.8951, 0.7004], ["O", 0.9803, 0.9131, 0.8798], ["O", 0.1266, 0.1398, 0.4369], ["O", 0.4381, 0.9945, 0.8992], ["O", 0.5734, 0.8495, 0.949], ["Ta", 0.2523, 0.7572, 0.6951], ["O", 0.7605, 0.7403, 0.91], ["Ta", 0.9791, 0.9254, 0.5185], ["O", 0.4338, 0.6146, 0.8742], ["O", 0.5861, 0.7201, 0.7299], ["O", 0.5967, 0.5397, 0.6649], ["O", 0.2629, 0.802, 0.4644], ["O", 0.6322, 0.6512, 0.4316], ["Ta", 0.0628, 0.6666, 0.7845], ["Ta", 0.5503, 0.7283, 0.4792], ["Ta", 0.3123, 0.504, 0.7723], ["O", 0.2058, 0.6177, 0.5152], ["O", 0.4312, 0.7353, 0.525], ["O", 0.06, 0.5713, 0.5936], ["O", 0.3187, 0.2108, 0.8821], ["O", 0.8598, 0.4391, 0.7907], ["O", 0.769, 0.0005, 0.907], ["O", 0.7196, 0.2889, 0.6703], ["Ta", 0.7293, 0.1078, 0.8663], ["O", 0.4973, 0.3442, 0.6407], ["O", 0.3649, 0.3873, 0.9773], ["O", 0.2375, 0.6641, 0.7413], ["O", 0.3368, 0.6514, 0.6581], ["Zr", 0.3828, 0.4692, 0.6555], ["O", 0.9624, 0.4009, 0.6867], ["Zr", 0.7997, 0.5546, 0.836], ["Zr", 0.5637, 0.8869, 0.7016], ["O", 0.383, 0.1539, 0.8005], ["O", 0.9567, 0.968, 0.4663], ["O", 0.4288, 0.6844, 0.9443]]}, "structure_after_r2scan": {"lattice_angstrom": [[11.115, 0.0, 0.0], [0.0, 11.115, 0.0], [0.0, 0.0, 33.572]], "sites_fractional": [["Ga", 0.0202, 0.0273, 0.4173], ["Ga", 0.2283, 0.2358, 0.4114], ["Ga", 0.0333, 0.5012, 0.4054], ["Ga", 0.2236, 0.7293, 0.4163], ["Ga", 0.5237, 0.9925, 0.4171], ["Ga", 0.7101, 0.227, 0.4224], ["Ga", 0.4962, 0.5202, 0.4144], ["Ga", 0.7242, 0.7271, 0.4005], ["P", 0.1312, 0.3663, 0.3653], ["As", 0.3774, 0.113, 0.3773], ["P", 0.1181, 0.8741, 0.3765], ["As", 0.3673, 0.6326, 0.3708], ["P", 0.6147, 0.3734, 0.3788], ["As", 0.8676, 0.1325, 0.3776], ["P", 0.6266, 0.8782, 0.368], ["As", 0.8853, 0.6238, 0.3704], ["Ga", 0.9963, 0.2444, 0.3309], ["Ga", 0.2455, 0.9971, 0.3336], ["Ga", 0.0074, 0.7572, 0.3303], ["Ga", 0.2478, 0.5007, 0.3289], ["Ga", 0.4992, 0.2462, 0.3341], ["Ga", 0.7537, 0.0075, 0.3312], ["Ga", 0.5019, 0.7496, 0.3294], ["Ga", 0.7403, 0.4926, 0.3331], ["P", 0.125, 0.125, 0.2897], ["As", 0.375, 0.375, 0.2897], ["P", 0.125, 0.625, 0.2897], ["As", 0.375, 0.875, 0.2897], ["P", 0.625, 0.125, 0.2897], ["As", 0.875, 0.375, 0.2897], ["P", 0.625, 0.625, 0.2897], ["As", 0.875, 0.875, 0.2897], ["Ga", 0.0044, 0.0, 0.2483], ["Ga", 0.2456, 0.25, 0.2483], ["Ga", 0.0044, 0.5, 0.2483], ["Ga", 0.2456, 0.75, 0.2483], ["Ga", 0.5044, 0.0, 0.2483], ["Ga", 0.7456, 0.25, 0.2483], ["Ga", 0.5044, 0.5, 0.2483], ["Ga", 0.7456, 0.75, 0.2483], ["P", 0.125, 0.375, 0.2069], ["As", 0.375, 0.125, 0.2069], ["P", 0.125, 0.875, 0.2069], ["As", 0.375, 0.625, 0.2069], ["P", 0.625, 0.375, 0.2069], ["As", 0.875, 0.125, 0.2069], ["P", 0.625, 0.875, 0.2069], ["As", 0.875, 0.625, 0.2069], ["Ga", 0.0044, 0.25, 0.1655], ["Ga", 0.2456, 0.0, 0.1655], ["Ga", 0.0044, 0.75, 0.1655], ["Ga", 0.2456, 0.5, 0.1655], ["Ga", 0.5044, 0.25, 0.1655], ["Ga", 0.7456, 0.0, 0.1655], ["Ga", 0.5044, 0.75, 0.1655], ["Ga", 0.7456, 0.5, 0.1655], ["P", 0.125, 0.125, 0.1242], ["As", 0.375, 0.375, 0.1242], ["P", 0.125, 0.625, 0.1242], ["As", 0.375, 0.875, 0.1242], ["P", 0.625, 0.125, 0.1242], ["As", 0.875, 0.375, 0.1242], ["P", 0.625, 0.625, 0.1242], ["As", 0.875, 0.875, 0.1242], ["Ga", 0.002, 0.9987, 0.081], ["Ga", 0.2427, 0.2535, 0.0852], ["Ga", 0.0017, 0.4994, 0.0812], ["Ga", 0.2476, 0.7495, 0.0827], ["Ga", 0.5081, 0.996, 0.0842], ["Ga", 0.7467, 0.2513, 0.0812], ["Ga", 0.5054, 0.5003, 0.0832], ["Ga", 0.7532, 0.744, 0.0822], ["P", 0.1263, 0.3714, 0.041], ["As", 0.3748, 0.129, 0.0477], ["P", 0.1249, 0.8648, 0.0394], ["As", 0.3844, 0.6303, 0.0414], ["P", 0.6187, 0.3757, 0.0392], ["As", 0.8824, 0.1336, 0.0385], ["P", 0.6226, 0.8628, 0.0443], ["As", 0.8843, 0.624, 0.0348], ["Ga", 0.0442, 0.2262, 0.9958], ["Ga", 0.2382, 0.0138, 0.0076], ["Ga", 0.0518, 0.7155, 0.9922], ["Ga", 0.2613, 0.4911, 0.0052], ["Ga", 0.4703, 0.2652, 0.0021], ["Ga", 0.7427, 0.9957, 0.0086], ["Ga", 0.5201, 0.7353, 0.9941], ["Ga", 0.7212, 0.5197, 0.9993], ["O", 0.7829, 0.2334, 0.8991], ["O", 0.4468, 0.5334, 0.7177], ["O", 0.8083, 0.5878, 0.7034], ["O", 0.8962, 0.7725, 0.5221], ["O", 0.3426, 0.5405, 0.6023], ["O", 0.1767, 0.4628, 0.649], ["Ta", 0.5082, 0.4882, 0.84], ["O", 0.336, 0.4292, 0.5228], ["O", 0.4192, 0.8417, 0.6928], ["O", 0.9994, 0.7609, 0.9433], ["Ta", 0.5057, 0.0726, 0.7709], ["O", 0.3774, 0.4081, 0.815], ["O", 0.7316, 0.2701, 0.5908], ["O", 0.7627, 0.2991, 0.4685], ["O", 0.1935, 0.5576, 0.8016], ["O", 0.1496, 0.1161, 0.9779], ["O", 0.4868, 0.8612, 0.4509], ["O", 0.4494, 0.1886, 0.9509], ["O", 0.458, 0.0453, 0.7214], ["Ta", 0.7556, 0.6644, 0.5295], ["O", 0.5752, 0.451, 0.5814], ["O", 0.2315, 0.9913, 0.8545], ["O", 0.8966, 0.0314, 0.5556], ["O", 0.6534, 0.8054, 0.6563], ["Ta", 0.6343, 0.8441, 0.8157], ["O", 0.7726, 0.427, 0.9575], ["O", 0.6207, 0.0749, 0.9818], ["Ta", 0.8695, 0.36, 0.9208], ["O", 0.7456, 0.952, 0.8324], ["Ta", 0.8807, 0.4539, 0.7283], ["O", 0.0835, 0.3971, 0.4923], ["Ta", 0.7453, 0.2945, 0.7859], ["O", 0.6259, 0.937, 0.7639], ["O", 0.8387, 0.9033, 0.9764], ["Ta", 0.3717, 0.3176, 0.9181], ["O", 0.5682, 0.7995, 0.867], ["O", 0.1348, 0.7536, 0.6602], ["O", 0.9116, 0.2584, 0.5291], ["O", 0.5015, 0.5778, 0.7899], ["O", 0.8408, 0.257, 0.7382], ["Ta", 0.6581, 0.3912, 0.6279], ["O", 0.6912, 0.0456, 0.6918], ["O", 0.5705, 0.1329, 0.8559], ["O", 0.7412, 0.6937, 0.5828], ["O", 0.2587, 0.4433, 0.9096], ["O", 0.6934, 0.4369, 0.7439], ["Zr", 0.4471, 0.5317, 0.5519], ["O", 0.4204, 0.5757, 0.4618], ["Ta", 0.8657, 0.8529, 0.9252], ["Ta", 0.228, 0.4663, 0.4798], ["Ta", 0.8152, 0.1487, 0.6872], ["O", 0.1217, 0.8982, 0.5275], ["O", 0.12, 0.8165, 0.8054], ["Ta", 0.1227, 0.8653, 0.8572], ["O", 0.6254, 0.6233, 0.9696], ["O", 0.9045, 0.7915, 0.659], ["Zr", 0.7708, 0.6814, 0.6435], ["O", 0.7188, 0.7006, 0.8109], ["Ta", 0.5802, 0.6894, 0.9095], ["O", 0.8713, 0.1243, 0.6353], ["Ta", 0.8954, 0.3804, 0.4887], ["Ta", 0.6142, 0.5706, 0.7196], ["Ta", 0.1971, 0.6428, 0.6184], ["Ta", 0.3847, 0.0705, 0.8525], ["O", 0.1811, 0.6087, 0.9717], ["O", 0.8398, 0.5208, 0.5154], ["O", 0.9333, 0.0187, 0.7054], ["Ta", 0.4974, 0.9988, 0.952], ["O", 0.278, 0.4099, 0.7311], ["O", 0.6789, 0.7814, 0.4943], ["O", 0.1556, 0.5799, 0.4352], ["Ta", 0.0073, 0.87, 0.6961], ["Zr", 0.2785, 0.6185, 0.9176], ["Zr", 0.001, 0.4346, 0.6307], ["O", 0.995, 0.7742, 0.7401], ["Ta", 0.24, 0.7668, 0.5196], ["O", 0.4965, 0.3761, 0.8893], ["O", 0.6089, 0.2081, 0.7684], ["O", 0.2355, 0.7562, 0.5806], ["O", 0.8979, 0.4718, 0.8805], ["O", 0.0039, 0.2884, 0.5993], ["O", 0.2901, 0.3559, 0.4438], ["O", 0.6187, 0.1033, 0.439], ["O", 0.8098, 0.1841, 0.8218], ["O", 0.0183, 0.5392, 0.7432], ["O", 0.6625, 0.4068, 0.8237], ["O", 0.5976, 0.5924, 0.5187], ["Ta", 0.8767, 0.1918, 0.5801], ["O", 0.4723, 0.9455, 0.8154], ["O", 0.1934, 0.7418, 0.8847], ["O", 0.9243, 0.4317, 0.4368], ["O", 0.0007, 0.3045, 0.9486], ["O", 0.3652, 0.9431, 0.9788], ["O", 0.652, 0.5649, 0.8754], ["O", 0.9569, 0.6422, 0.8192], ["O", 0.8106, 0.4885, 0.626], ["O", 0.1739, 0.9159, 0.7066], ["O", 0.9753, 0.906, 0.8796], ["O", 0.1217, 0.1397, 0.436], ["O", 0.4457, 0.9927, 0.8987], ["O", 0.5735, 0.844, 0.9488], ["Ta", 0.2715, 0.7762, 0.6998], ["O", 0.7587, 0.734, 0.9109], ["Ta", 0.9608, 0.9248, 0.5171], ["O", 0.4325, 0.6047, 0.8752], ["O", 0.62, 0.7303, 0.7326], ["O", 0.6197, 0.5531, 0.6629], ["O", 0.2521, 0.7991, 0.4651], ["O", 0.6161, 0.642, 0.4309], ["Ta", 0.0726, 0.6595, 0.7805], ["Ta", 0.5243, 0.7199, 0.4773], ["Ta", 0.3316, 0.5113, 0.7688], ["O", 0.1807, 0.618, 0.5144], ["O", 0.4124, 0.7265, 0.5252], ["O", 0.0438, 0.5913, 0.6021], ["O", 0.3172, 0.2015, 0.8816], ["O", 0.8654, 0.4313, 0.7901], ["O", 0.7609, 0.9946, 0.9077], ["O", 0.7204, 0.2863, 0.6692], ["Ta", 0.7288, 0.1011, 0.8662], ["O", 0.4907, 0.3621, 0.6488], ["O", 0.3662, 0.3841, 0.9766], ["O", 0.2549, 0.68, 0.7456], ["O", 0.3222, 0.6467, 0.6639], ["Zr", 0.356, 0.4637, 0.6657], ["O", 0.9541, 0.3779, 0.6852], ["Zr", 0.8049, 0.5495, 0.8357], ["Zr", 0.5885, 0.8927, 0.7024], ["O", 0.3793, 0.1462, 0.8009], ["O", 0.9499, 0.9669, 0.4647], ["O", 0.425, 0.6829, 0.9433]]}, "definitions": "The barrier for holes is the channel's valence edge less the insulator's, and that for electrons is the insulator's conduction edge less the channel's. By our own rule, the glass's valence edge passes over one filled level for every 20 anions, which in oxides usually puts it 0.2 to 0.7 eV under the highest, and with nitrogen can put it further. Its conduction edge passes over up to as many empty levels that are spread over fewer than ten atoms.", "run_times": ["r²SCAN and HSE06 on the channel's crystal in our DFT code (8 atoms): 49 s on 16 vCPUs (AMD EPYC).", "melt, quench and vibrations of the glass with PET-MAD, 6 runs (102 atoms): 1,715 to 2,335 s each on 4 vCPUs (AMD EPYC).", "r²SCAN relaxation of the glass in our DFT code, 6 runs (102 atoms): 155 to 706 s each on 16 vCPUs (AMD EPYC, Intel Xeon).", "levels of the glass in our DFT code, once with HSE06 and twice with dielectric-dependent PBE0, 6 runs (102 atoms): 249 to 494 s each on 16 vCPUs (AMD EPYC, Intel Xeon).", "melt and quench of the insulator on the channel with PET-MAD, 10 runs (219 atoms): 497 to 1,526 s each on 16 vCPUs (AMD EPYC, Intel Xeon).", "r²SCAN relaxation of the stack in our DFT code, 10 runs (219 atoms): 157 to 422 s each on 16 vCPUs (AMD EPYC, Intel Xeon)."]}